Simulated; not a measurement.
{"formula": "CsSnI3", "space_group": "P4/mbm", "property": "electronic permittivity and Born charges", "method": {"name": "HSE06 perturbation theory, with the ions held, on the structure from r²SCAN+rVV10", "program": "dft", "known_error": "In our tests of HSE06 on 19 crystals without moments, the electronic permittivity was typically 2% from the measured one, and at worst 35% too low."}, "notes": ["The structure's stability wasn't tested in HSE06.", "The remaining notes are on the crystal's structure and ground state.", "A real form can lie above another if it is made at high pressure or temperature. DFT can also misrank two forms, as r²SCAN puts rutile above anatase, and hcp Co above bcc.", "The ground state's two gaps alone don't show whether spin–orbit coupling has inverted the bands.", "With spin–orbit coupling a gap in r²SCAN+rVV10 is usually too narrow, unless the bands are inverted, so it needn't be nearer the real one than the gap without."], "caution": "Some of these results are doubtful; see the notes after them.", "structure": {"cell": {"a": 8.567, "c": 6.254}, "sites": [["Cs", "2c", 0, 0.5, 0.5], ["Sn", "2a", 0, 0, 0], ["I", "2b", 0, 0, 0.5], ["I", "4g", 0.1946, 0.6946, 0]], "relaxed_in": "r²SCAN+rVV10", "starting_structure": "a measured one from the Crystallography Open Database"}, "values": {"electronic_permittivity": null, "refractive_index": null, "principal_refractive_indices": null, "birefringence": null, "reflectance_below_the_gap": null, "electronic_polarisability_Å3_per_formula_unit": null, "electronic_permittivity_tensor": null, "born_charges_e": null}, "ground_state": {"method": "r²SCAN+rVV10", "program": "dft", "energy_above_hull_meV_per_atom": 20, "magnetic_order": "none"}, "notes_on_the_results": {"notes": ["The numbers that follow are only as calculated, and are too unsure to count as results. The response to a field didn't converge with the k-points of our usual mesh, and no finer one was run.", "Electronic permittivity ε∞, with the ions held: 5.81 in the plane of a and b and 6.52 along c, with a mean of 6.05. Well below the gap and above the vibrations, the mean gives a refractive index of 2.460, and the birefringence is 0.142, with the higher index for a field along c.", "Born charges in e, as means over directions: Cs +1.32, Sn +5.43, I1 −2.43 (principal values −6.06, −0.62 and −0.62), I2 −2.16 (principal values −5.42, −0.59 and −0.46).", "Where the gap without exact exchange is narrow or closed, as it is here, HSE06's electronic permittivity can be far off.", "Spin–orbit coupling may invert the bands, and these values, which leave it out, could then be far off.", "The remaining notes are on the crystal's structure and ground state.", "The crystal lies 20 meV per atom above another structure of this formula, a measured one (COD 4117956) in space group Pnma.", "In r²SCAN+rVV10, a gap as narrow as this crystal's is often half the real one, or less."]}, "run_times": {"this_property": ["HSE06 single point (10 atoms, 16 k-points): 27 s on 16 vCPUs (Intel Xeon).", "HSE06 DFPT permittivity and Born charges with their ground state (10 atoms, 16 k-points): 6.9 min on 32 vCPUs (Intel Xeon).", "Together these used 3.8 vCPU-hours."]}}